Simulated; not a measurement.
{"formula": "Cu2InBS4", "space_group": "I-4", "property": "vacancy", "of": {"defect": "Cu vacancy", "site": ["Cu", "2c", 0, 0.5, 0.25], "charge": 0}, "method": {"name": "r²SCAN supercell, relaxed in a fixed cell", "program": "dft", "known_error": "In 25 pure metals the vacancy's energy was 0.3 eV from the measured one on average and up to 1.1 eV off, and five vacancies other than O's in compounds with a gap were 0.2 to 1.1 eV too low; no alloy or metallic compound was checked, and of magnetic compounds only two oxides, whose O vacancies were 0.3 and 0.9 eV too high."}, "notes": ["It is in a supercell of 64 atoms that repeats every 10.4 Å.", "In the compound the chemical potential of Cu is at most its element's, and wherever it is lower, the vacancy costs less by as much.", "This functional tends to spread holes that may really be localised, with a distortion and a deep level, and no starting structure was made to localise a single one.", "Only the neutral defect was calculated, though in a crystal with a gap a charged one may cost less.", "An element's sites are numbered in the order in which the structure lists them.", "The remaining notes are on the crystal's structure and ground state.", "r²SCAN puts Cu's and Ag's filled d levels too high, so such a compound's gap is typically 0.6 to 1.1 eV too narrow, and can close."], "structure": {"cell": {"a": 5.22, "c": 10.256}, "sites": [["Cu", "2a", 0, 0, 0], ["Cu", "2c", 0, 0.5, 0.25], ["In", "2b", 0, 0, 0.5], ["B", "2d", 0, 0.5, 0.75], ["S", "8g", 0.2027, 0.2654, 0.8564]], "relaxed_in": "r²SCAN", "starting_structure": "a calculated one, made by putting other elements into a structure from the Materials Project or the Crystallography Open Database and relaxing it with the learned potential PET-OMat"}, "values": {"formation_energy_with_its_atom_put_in_its_element_eV": 0.53, "the_same_with_no_atom_moved_eV": 0.71, "element_as": "fcc Cu (space group Fm-3m)", "change_of_net_moment_muB": null}, "ground_state": {"method": "r²SCAN", "program": "dft", "energy_above_hull_meV_per_atom": 27, "magnetic_order": "none"}, "notes_on_the_results": {"notes": ["Of the sites that DFT relaxed, the cheapest is Cu2.", "Relaxing moves the nearest atoms: 4 S by 0.01 Å outwards.", "It has no moment in this cell, where both spins share an odd number of electrons equally, though a lone vacancy would have at least one unpaired. The crystal's gap in r²SCAN is 1.56 eV, and the vacancy leaves 1.0 holes in the valence band or near it.", "A learned potential (PET-OMat) gave DFT its first guesses, and found no other low minimum by pushing the atoms around this vacancy. Four further starting structures for DFT had a new bond between two of the vacancy's anions. Those gave no clearly lower form. Also relaxed: Cu1, 0.08 eV higher (its largest move is S's 0.11 Å)."]}, "run_times": {"this_property": ["The learned potential PET-OMat, relaxations of a supercell with a vacancy (63 atoms, 2 defect positions): 47 s on 16 vCPUs (AMD EPYC).", "r²SCAN relaxation in a fixed cell, 7 runs (9 k-points): from 20 s (63 atoms, 4 steps) to 52 s (63 atoms, 7 steps) on 16 vCPUs (AMD EPYC), summing to 4.2 min.", "r²SCAN single point, 14 runs (63 atoms): from 14 s (16 k-points) to 55 s (9 k-points, spin-polarised) on 16 vCPUs (AMD EPYC), summing to 8.4 min.", "r²SCAN single point, 2 runs (63 atoms, 9 k-points): 40 s each on 4 vCPUs (AMD EPYC).", "r²SCAN single point, 2 runs (8 atoms): 5 s (128 k-points) and 6 s (72 k-points) on 4 vCPUs.", "Together these used 3.7 vCPU-hours.", "Its runs, timed or not, include those on the perfect crystal, but not any shared ones behind its element's energy."]}}